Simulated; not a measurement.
{"formula": "Nb5Si3B", "space_group": "P6_3/mcm", "property": "Bader charges", "method": {"name": "r²SCAN, with Bader's analysis of the density", "program": "our DFT code", "known_error": "In our tests on over 100 crystals, our DFT code's and VASP's mean charges of an element differed by 0.01 e in the median, and by about 0.3 e at most, in perchlorates, where our DFT code's match a calculation with all the electrons."}, "notes": ["Sites are numbered by element in the order of the structure's list, and are given only where an element's atoms differ by 0.05 e or more.", "A Bader charge is not an oxidation state: in a salt it's usually smaller, and in an alloy it also counts how the atoms share the space.", "Our own script averages the atoms' charges, and gives any maximum of the density on a bond between two like atoms of a non-metal or metalloid to those atoms.", "Electrons between the atoms, as in an electride, count as an atom's unless the density has a maximum there."], "values": {"mean_charges_e": {"Nb": 0.98, "Si": -1.2, "B": -1.3}, "charges_of_unlike_sites_e": {"Nb1": 0.79, "Nb2": 1.11}, "mean_basin_volumes_Å3": {"Nb": 13.8, "Si": 17.6, "B": 11.1}}, "structure": {"cell": {"a": 7.639, "c": 5.262}, "sites": [["Nb", "4d", "1/3", "2/3", 0], ["Nb", "6g", 0.2473, 0, 0.25], ["Si", "6g", 0.5978, 0, 0.25], ["B", "2b", 0, 0, 0]], "relaxed_in": "r²SCAN", "starting_structure": "a calculated one from the Materials Project"}, "ground_state": {"method": "r²SCAN", "program": "our DFT code", "energy_above_hull_meV_per_atom": 0, "magnetic_order": "none"}, "run_times": {"this_property": ["Our DFT code, r²SCAN single point with Bader charges (18 atoms, 490 k-points): 11 s on 16 vCPUs (AMD EPYC)."]}}